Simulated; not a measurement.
{"formula": "LaPd2SbAs", "space_group": "P4/nmm", "property": "relaxed structure and formation energy", "method": {"name": "r²SCAN", "program": "dft", "known_error": "On compounds other than oxides and halides in our tests, it missed measured formation enthalpies by 0.06 eV per atom and volumes by 1.6% on average. Its competing phases and elements may have used any of our builds. Put on one zero, their energies agreed within 0.13 meV per atom in nine of ten, but about one magnetic run in fifty ended in another state."}, "notes": ["A learned potential took the relaxation's first steps, and DFT finished it. No distortion of lower symmetry was looked for, except any that an order of spins or orbitals brings, so the crystal may be unstable against one.", "The values with spin–orbit coupling rest on a further run, with no atom moved. All the others leave it out.", "The hull is built from a list of measured and predicted phases of these elements, in the same method. Most of those were relaxed by a learned potential and then loosely by DFT, which in a few left the potential's cell as it was.", "In our tests the cohesive energies of 22 transition metals missed by 0.4 eV per atom on average, and a compound carries its elements' errors in proportion.", "The states at the Fermi level are averaged over about 0.1 eV.", "A label such as Pd1 counts that element's sites, in the structure's order.", "Our list of phases has no other structure of this formula, so none was compared."], "values": {"formation_energy_eV_per_atom": -1.012, "energy_above_hull_meV_per_atom": 0, "cohesive_energy_eV_per_atom": 4.52, "band_gap_eV": 0.0, "states_at_fermi_level_per_eV_per_atom": 0.32, "unenhanced_sommerfeld_coefficient_mJ_per_K2_per_mol_of_atoms": 0.74, "density_g_per_cm3": 8.53, "volume_Å3_per_atom": 21.35, "magnetic_order": "none", "formation_energy_with_spin_orbit_eV_per_atom": -1.008, "band_gap_with_spin_orbit_eV": 0.0, "states_at_fermi_level_with_spin_orbit_per_eV_per_atom": 0.32, "dimensions_of_bonding": 3, "is_polar": false, "nearest_neighbours_Å": {"Pd–As": 2.53, "Pd–Sb": 2.63, "La–As": 3.32}, "neighbours": {"La": "4 As at 3.32 Å, 9 Pd (1 at 3.44, 4 at 3.51 and 4 at 3.52 Å) and 4 Sb at 3.50 Å [1 more Sb at 4.04 Å]", "Pd1": "4 Sb at 2.68 Å, 4 Pd at 3.25 Å and 4 La at 3.52 Å", "Pd2": "4 As at 2.53 Å, 1 Sb at 2.63 Å and 5 La (1 at 3.44 and 4 at 3.51 Å)", "Sb": "5 Pd (1 at 2.63 and 4 at 2.68 Å) and 4 La at 3.50 Å [1 more La at 4.04 Å]", "As": "4 Pd at 2.53 Å and 4 La at 3.32 Å [distorted AsPd₄La₄ triangular dodecahedron]"}, "lowest_mixture_of_other_formulas": [{"formula": "LaPdAs", "space_group": "P6_3/mmc", "share_of_atoms": 0.6, "formation_energy_eV_per_atom": -1.398, "structure_is_from": "the Materials Project"}, {"formula": "PdSb", "space_group": "P6_3/mmc", "share_of_atoms": 0.4, "formation_energy_eV_per_atom": -0.429, "structure_is_from": "the Materials Project"}], "energy_above_that_mixture_meV_per_atom": -2}, "structure": {"origin_choice": 2, "cell": {"a": 4.594, "c": 10.114}, "sites": [["La", "2c", 0.25, 0.25, 0.2636], ["Pd", "2a", 0.75, 0.25, 0], ["Pd", "2c", 0.25, 0.25, 0.6038], ["Sb", "2c", 0.25, 0.25, 0.8643], ["As", "2b", 0.75, 0.25, 0.5]], "relaxed_in": "r²SCAN", "before_relaxation": {"source": "a calculated one from the Open Quantum Materials Database", "space_group": "P4/nmm", "origin_choice": 2, "cell": {"a": 4.597, "c": 10.149}, "sites": [["La", "2c", 0.25, 0.25, 0.263], ["Pd", "2a", 0.75, 0.25, 0], ["Pd", "2c", 0.25, 0.25, 0.6065], ["Sb", "2c", 0.25, 0.25, 0.8642], ["As", "2b", 0.75, 0.25, 0.5]]}}, "notes_on_the_results": {"notes": ["Through its 4 As, La shares a face with 1 Pd, edges with 4 La and 4 Pd, and corners with 4 La (La–As–La 88°) and 4 Pd. Through its 4 As, Pd2 shares a face with 1 La, edges with 4 La and 4 Pd, and corners with 4 La and 4 Pd (Pd–As–Pd 131°). That count leaves out Sb.", "The formation energy is relative to double hcp La, fcc Pd (ferromagnetic in r²SCAN, unlike the real metal; the moments lower that metal by about 10 meV per Pd atom), rhombohedral Sb and black As (not its usual form).", "No lower state came from starting with parallel spins."]}, "run_times": {"relaxation_and_ground_state": ["The learned potential PET-MAD, first guess at the structure, which DFT may not use (10 atoms): 13 s on 4 vCPUs (AMD EPYC).", "r²SCAN single point, 5 runs (10 atoms): from 10 s (144 k-points, light settings) to 21 s (432 k-points) on 4 vCPUs (AMD EPYC), summing to 76 s.", "r²SCAN relaxation (10 atoms, 192 k-points, 5 steps): 10 s on 16 vCPUs (AMD EPYC).", "r²SCAN single point with band energies (10 atoms, 216 k-points, bands at 121 k-points): 11 s on 16 vCPUs (AMD EPYC).", "r²SCAN single point with density of states (10 atoms, 147 k-points, 1,176-point k-mesh for the density of states): 11 s on 16 vCPUs (AMD EPYC).", "r²SCAN+SOC single point with density of states (10 atoms, 147 k-points, 1,176-point k-mesh for the density of states): 28 s on 16 vCPUs (AMD EPYC).", "Together these used 22 vCPU-minutes."]}}